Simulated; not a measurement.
{"material": "amorphous Ge₂₁Si₁₉Te₆₀", "family": "selector and phase-change alloys", "design": {"base": "Te", "second": "Si", "second_percent": 19, "third": "Ge", "third_percent": 21, "fourth": null, "fourth_percent": 0}, "nominal_atomic_percent": {"Ge": 21.0, "Si": 19.0, "Te": 60.0}, "method": "One cell of this glass, which learned potentials quenched from the melt and DFT then relaxed. One cell's values scatter about the glass's. The melts were cooled under a load, which was chosen to bring six trial glasses near their measured densities. So fast a quench leaves more disorder than a real glass has, and the composition may really crystallise or unmix. VASP then calculated the cells in r²SCAN+rVV10 at one k-point, without spin. A cell counts as relaxed if no force is over 0.15 eV/Å. A learned potential proposes how the ions follow a strain or a field, and directions in which it slides are pinned. That can leave one cell's modulus a fifth too high. The moduli are Voigt's averages, an upper bound. Neighbours are counted within 0.4 Å of the sum of their covalent radii but not across four-membered rings, and their means are over the atoms. The mean bond length averages each kind of bond's median. The formation energy is from the elements' crystals and molecules, whose runs had their own cutoff and k-meshes, with no correction. The electrons' responses are plain r²SCAN's. The spectrum is of independent electrons on a finer mesh, with the empty bands raised by HSE06's shift. Tauc's line is fitted where α is 100,000 to 400,000 per cm. The index is at 1550 nm, from that spectrum alone. The index leaves out the defects' absorption, below the Tauc gap or under 0.25 eV in r²SCAN. A nearly gapless cell's index can be a fifth from the others'.", "check_against_measurements": {"summary": "Against measurements on chalcogenide films and glasses, this method's mean error, and its root-mean-square error in a change, were: density 3% low and 4% (32 cases, and 1 with no value); Young's modulus 14% low and 20% (32 cases); index 7% high and 11% (18 cases); dielectric constant κ 4% high and 24% (8 cases, and 2 with no value); Tauc gap 22% low and 29% (27 cases). Over amorphous materials of all sorts, they were 1% high and 2% for 50 bond lengths, and 1% high and 13% for 53 coordination numbers. Between like materials the Tauc gap did no better than predicting no change. There were too few cases to judge dielectric constant κ. No formation energy or thermal conductivity was compared.", "properties": {"density": {"bar": "met", "least_change_taken_as_resolved": "10%"}, "Young's modulus": {"bar": "missed, with an error in a change of 20%, against a bar of 13% and 44% for predicting no change", "least_change_taken_as_resolved": "22%"}, "refractive index": {"bar": "missed, with an error in a change of 11%, against a bar of 3.5% and 22% for predicting no change", "least_change_taken_as_resolved": "13%"}, "mean bond length": {"bar": "missed, with an error in a change of 2.7% among films, against a bar of 2% and 22% for predicting no change", "least_change_taken_as_resolved": "4%"}, "mean coordination number": {"bar": "missed, with an error in a change of 13% (15% among films), against a bar of 10% and 69% for predicting no change", "least_change_taken_as_resolved": "17%"}}, "failed": {"Tauc gap, between like materials": "an error in a change of 29%, against a bar of 9% and 24% for predicting no change"}}, "doubts": ["Its gap in r²SCAN is under 0.25 eV on the spectrum's finer mesh, and defect levels often inflate such a cell's ε∞, which here is 11.2."], "atoms_in_the_cell": {"Ge": 21, "Si": 19, "Te": 60}, "density_g_per_cm3": 4.739, "youngs_modulus_gpa": 19.131, "mean_coordination": 2.78, "mean_bond_length_angstrom": 2.6, "formation_energy_ev_per_atom": 0.033, "static_dielectric_constant": 15.106, "refractive_index": 3.615, "tauc_gap_ev": 0.887, "bulk_modulus_gpa": 13.736, "shear_modulus_gpa": 7.545, "electronic_dielectric_constant": 11.182, "hse06_gap_between_levels_at_gamma_ev": 0.55, "failures": [], "structure_from_the_learned_potential": {"cubic_cell_side_angstrom": 14.89, "positions_angstrom": {"Ge": [[12.818, 4.15, 7.291], [14.784, 8.237, 7.424], [8.642, 10.278, 4.621], [4.176, 5.563, 9.435], [8.17, 2.359, 11.487], [7.888, 14.352, 1.483], [4.57, 4.483, 12.927], [7.404, 6.582, 8.455], [2.057, 10.5, 0.558], [9.488, 2.939, 0.257], [3.913, 7.651, 1.93], [5.494, 10.747, 2.295], [8.799, 11.839, 13.45], [13.236, 0.387, 10.656], [7.275, 11.922, 7.838], [12.23, 11.044, 6.178], [6.442, 1.795, 8.822], [10.664, 8.096, 2.922], [0.882, 3.584, 11.605], [6.027, 5.525, 6.407], [11.752, 1.938, 11.9]], "Si": [[9.005, 12.626, 4.715], [1.124, 5.527, 5.751], [1.746, 5.361, 3.536], [10.294, 14.119, 1.553], [7.913, 9.16, 10.667], [4.786, 5.46, 1.649], [14.383, 8.494, 11.856], [14.075, 12.111, 8.7], [0.814, 11.898, 6.931], [7.472, 11.399, 10.165], [14.758, 2.342, 4.484], [4.086, 2.438, 11.722], [2.188, 13.572, 1.655], [3.962, 12.443, 9.05], [9.522, 4.854, 4.805], [0.892, 0.273, 3.941], [12.37, 5.281, 12.087], [12.722, 8.153, 14.408], [0.43, 12.285, 10.672]], "Te": [[0.161, 7.268, 13.958], [12.784, 9.13, 1.838], [12.652, 14.165, 8.368], [5.74, 8.285, 9.689], [2.483, 7.012, 7.17], [10.997, 12.342, 14.796], [8.476, 9.445, 2.169], [10.262, 5.041, 7.179], [2.949, 10.669, 7.556], [6.73, 4.522, 10.054], [14.78, 10.153, 5.322], [13.688, 6.582, 10.313], [3.18, 6.336, 11.841], [2.118, 1.569, 12.985], [6.566, 2.852, 6.098], [11.291, 1.522, 1.718], [7.233, 5.663, 1.217], [6.712, 12.763, 14.695], [2.228, 13.959, 10.039], [10.981, 6.4, 13.872], [7.605, 6.448, 4.484], [9.041, 1.236, 9.181], [2.898, 11.566, 3.034], [2.666, 12.874, 14.227], [14.585, 13.759, 2.228], [6.912, 13.725, 3.859], [13.625, 6.366, 5.7], [12.418, 2.293, 5.357], [7.074, 5.197, 13.271], [5.152, 11.648, 11.148], [12.452, 9.908, 12.606], [8.238, 9.267, 13.19], [5.499, 13.826, 7.576], [1.348, 7.523, 2.356], [13.991, 13.525, 12.417], [6.798, 9.787, 6.417], [1.413, 3.103, 6.359], [13.484, 3.352, 13.373], [11.017, 5.479, 2.862], [5.913, 0.735, 11.626], [8.798, 2.446, 4.499], [9.493, 13.022, 7.131], [1.452, 10.02, 11.271], [0.076, 3.828, 2.445], [14.767, 2.086, 9.6], [10.811, 3.979, 10.576], [7.116, 1.842, 0.945], [4.116, 4.479, 3.878], [4.487, 9.327, 0.028], [9.153, 12.974, 11.124], [9.588, 7.743, 9.439], [12.506, 10.14, 8.728], [10.691, 8.834, 5.506], [9.753, 0.96, 13.279], [3.058, 0.802, 2.695], [3.219, 3.015, 9.425], [3.445, 3.882, 0.28], [4.779, 8.744, 4.081], [11.22, 13.142, 3.714], [1.539, 14.226, 6.218]]}}, "structure_relaxed_by_dft": {"cubic_cell_side_angstrom": 15.042, "positions_angstrom": {"Ge": [[13.046, 4.289, 7.361], [0.024, 8.32, 7.481], [8.691, 10.441, 4.676], [4.371, 5.612, 9.665], [8.014, 2.197, 11.688], [7.979, 14.482, 1.519], [4.752, 4.27, 13.111], [7.413, 6.705, 8.545], [2.154, 10.668, 0.629], [9.647, 2.894, 0.229], [3.955, 7.616, 1.842], [5.579, 10.678, 2.399], [8.845, 11.964, 13.535], [13.33, 0.449, 10.695], [7.285, 12.1, 7.847], [12.373, 11.121, 6.204], [6.486, 2.058, 8.84], [10.734, 8.16, 2.955], [0.921, 3.649, 11.61], [6.01, 5.675, 6.425], [11.857, 2.015, 12.017]], "Si": [[9.111, 12.787, 4.765], [1.137, 5.596, 5.699], [1.755, 5.339, 3.492], [10.403, 14.197, 1.555], [7.952, 9.355, 10.667], [4.846, 5.422, 1.576], [14.479, 8.653, 11.947], [14.157, 12.239, 8.766], [0.737, 12.033, 7.008], [7.479, 11.581, 10.188], [14.872, 2.349, 4.568], [4.119, 2.329, 11.833], [2.301, 13.691, 1.839], [3.911, 12.57, 9.116], [9.634, 4.949, 4.995], [0.848, 0.268, 4.067], [12.518, 5.379, 12.206], [12.912, 8.246, 14.588], [0.391, 12.451, 10.733]], "Te": [[0.202, 7.415, 14.024], [12.898, 9.169, 1.894], [12.754, 14.301, 8.426], [5.768, 8.453, 9.712], [2.52, 7.058, 7.122], [11.074, 12.519, 14.815], [8.537, 9.562, 2.227], [10.484, 5.236, 7.316], [2.831, 10.75, 7.698], [6.888, 4.552, 10.16], [14.922, 10.278, 5.362], [13.761, 6.723, 10.407], [3.627, 6.353, 12.147], [2.06, 1.583, 13.027], [6.587, 2.984, 6.203], [11.462, 1.422, 1.634], [7.315, 5.633, 1.153], [6.798, 12.871, 14.871], [2.25, 14.1, 10.206], [11.177, 6.477, 14.062], [7.693, 6.496, 4.559], [9.061, 1.424, 9.355], [3.04, 11.649, 3.161], [2.809, 13.081, 14.535], [14.83, 13.799, 2.358], [7.078, 14.006, 3.942], [13.815, 6.507, 5.724], [12.526, 2.396, 5.452], [7.36, 4.729, 13.491], [5.152, 11.753, 11.176], [12.567, 10.034, 12.817], [8.307, 9.397, 13.177], [5.437, 13.94, 7.631], [1.375, 7.479, 2.25], [14.118, 13.733, 12.461], [6.75, 10.012, 6.358], [1.397, 3.181, 6.386], [13.704, 3.428, 13.398], [11.124, 5.542, 3.003], [5.897, 0.572, 11.941], [8.937, 2.522, 4.753], [9.558, 13.142, 7.202], [1.395, 10.217, 11.473], [0.066, 3.775, 2.473], [14.852, 2.173, 9.645], [10.858, 4.095, 10.775], [7.273, 1.903, 1.068], [4.161, 4.532, 3.856], [4.587, 9.439, 0.077], [9.117, 13.154, 11.215], [9.609, 7.926, 9.416], [12.643, 10.233, 8.781], [10.748, 8.935, 5.523], [9.763, 0.988, 13.338], [3.027, 0.838, 2.85], [3.298, 3.087, 9.571], [3.557, 3.725, 0.289], [4.792, 8.64, 4.049], [11.336, 13.21, 3.714], [1.553, 14.334, 6.314]]}}, "run_times": ["melt and quench on a learned NEP in LAMMPS, and an anneal on PET-MAD-S 1.6, 6 runs (100 atoms): 782 to 1,373 s each on 4 vCPUs (AMD EPYC, Intel Xeon).", "r²SCAN+rVV10 relaxation in VASP, 6 runs (100 atoms): 606 to 1,605 s each on 16 vCPUs (AMD EPYC, Intel Xeon).", "r²SCAN response to a field in VASP, with no result: 95 s on 16 vCPUs (AMD EPYC).", "r²SCAN+rVV10 elastic constants in VASP, 6 runs (100 atoms): 900 to 1,460 s each on 16 vCPUs (AMD EPYC).", "HSE06 levels in VASP, 4 runs (100 atoms): 142 to 228 s each on 16 vCPUs (AMD EPYC).", "r²SCAN optical spectrum in VASP, 4 runs (100 atoms): 559 to 909 s each on 16 vCPUs (AMD EPYC).", "r²SCAN response to a field in VASP, 3 runs (100 atoms): 1,822 to 5,037 s each on 16 vCPUs (AMD EPYC, Intel Xeon).", "r²SCAN+rVV10 force constants in VASP, 3 runs (100 atoms): 587 to 837 s each on 16 vCPUs (AMD EPYC, Intel Xeon)."]}